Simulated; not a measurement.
{"formula": "FeP3", "space_group": "P-1", "property": "Seebeck coefficient against doping and temperature", "of": {"carriers": "electrons"}, "method": {"name": "Boltzmann equation at a constant relaxation time, on r²SCAN's bands with spin–orbit coupling", "program": "The DFT code and BoltzTraP2 26.3.1", "known_error": "In our tests on 18 doped crystals with gaps under 1 eV in r²SCAN, it missed 76 measured coefficients by 24 μV/K in the median, and nine in ten by under 100."}, "notes": ["BoltzTraP2 interpolated the bands from 352 k-points that symmetry leaves distinct, and misses further points near the edges by about 1 meV.", "Each mass is that of one parabolic band with as many electrons and the same conductivity or Seebeck coefficient. Those are of the electrons alone, and count the undoped crystal's own among them.", "The values without an axis are for grains of all orientations side by side. In so low a symmetry the axes are the conductivity's principal ones, which are found anew at each doping and temperature.", "While one sign of carrier conducts, the coefficient depends on how the relaxation time changes with energy, and not on its length. The second set of values has scattering in proportion to the density of states, which in doped crystals missed measurements by more, nearly always falling short, and sometimes had the wrong sign.", "The highest power factor is sought among the dopings of 10¹⁷ to 10²¹ per cm³ that give the coefficient the carriers' own sign, and leave the Fermi level within 0.5 eV of the gap.", "Doping only moves the Fermi level in the static crystal's bands, which is crude at 10²¹ per cm³. Phonon drag and polarons are left out, and whether the crystal can be so doped or so heated isn't calculated.", "The remaining notes are on the crystal's structure and ground state.", "r²SCAN puts the magnetic metals Cr, Fe and Co too low in energy beside many of their compounds, so one that has been made can seem unstable, most of all where that element is among its competing phases."], "caution": "Some of these results are doubtful; see the notes after them.", "structure": {"cell": {"a": 5.659, "b": 5.735, "c": 7.854, "alpha": 111.43, "beta": 97.2, "gamma": 106.74}, "sites": [["Fe", "2i", 0.2236, 0.0878, 0.4576], ["Fe", "2i", 0.2737, 0.803, 0.8716], ["P", "2i", 0.1482, 0.3711, 0.1554], ["P", "2i", 0.1708, 0.0615, 0.7262], ["P", "2i", 0.1893, 0.5059, 0.5648], ["P", "2i", 0.3027, 0.4795, 0.9427], ["P", "2i", 0.3312, 0.0897, 0.1783], ["P", "2i", 0.3539, 0.7395, 0.4163]], "relaxed_in": "r²SCAN", "starting_structure": "a guess, made by putting other elements into another crystal's structure, and relaxing or resizing it with learned potentials"}, "values": {"net_doping_per_cm3": [1e+18, 1e+19, 1e+20, 1e+21], "seebeck_coefficient_microvolt_per_K": {"300 K": [-633, -436, -246, -92], "600 K": [-715, -527, -331, -143], "900 K": [-198, -477, -372, -180]}, "seebeck_coefficient_with_scattering_by_density_of_states_microvolt_per_K": {"300 K": [-549, -352, -165, -35], "600 K": [-647, -458, -263, -88], "900 K": [-216, -440, -321, -137]}, "seebeck_coefficient_by_axis_microvolt_per_K": {"best conducting": {"300 K": [-638, -441, -252, -96], "600 K": [-720, -532, -335, -146], "900 K": [-184, -492, -375, -182]}, "second": {"300 K": [-613, -416, -227, -90], "600 K": [-706, -520, -324, -144], "900 K": [-270, -469, -368, -176]}, "third": {"300 K": [-658, -460, -266, -78], "600 K": [-710, -524, -326, -129], "900 K": [-125, -439, -369, -178]}}, "conductivity_over_relaxation_time_1e18_per_ohm_m_s": {"300 K": [0.017, 0.17, 1.6, 12], "600 K": [0.011, 0.11, 1.1, 9.0], "900 K": [0.049, 0.096, 0.8, 6.9]}, "conductivity_over_relaxation_time_by_axis_1e18_per_ohm_m_s": {"best conducting": {"300 K": [0.028, 0.28, 2.7, 21], "600 K": [0.019, 0.19, 1.9, 15], "900 K": [0.083, 0.16, 1.4, 12]}, "second": {"300 K": [0.017, 0.17, 1.6, 9.9], "600 K": [0.0099, 0.098, 0.95, 7.6], "900 K": [0.041, 0.082, 0.68, 5.8]}, "third": {"300 K": [0.007, 0.07, 0.7, 5.6], "600 K": [0.005, 0.05, 0.48, 3.8], "900 K": [0.024, 0.043, 0.34, 2.9]}}, "undoped_seebeck_coefficient_microvolt_per_K": {"600 K": -202, "900 K": -123}, "undoped_seebeck_coefficient_with_scattering_by_density_of_states_microvolt_per_K": {"600 K": -228, "900 K": -151}, "undoped_seebeck_coefficient_by_axis_microvolt_per_K": {"best conducting": {"600 K": -99, "900 K": -94}, "second": {"600 K": -383, "900 K": -221}, "third": {"600 K": -271, "900 K": -61}}, "undoped_conductivity_over_relaxation_time_1e18_per_ohm_m_s": {"600 K": 0.0017, "900 K": 0.048}, "undoped_conductivity_over_relaxation_time_by_axis_1e18_per_ohm_m_s": {"best conducting": {"600 K": 0.003, "900 K": 0.081}, "second": {"600 K": 0.0014, "900 K": 0.039}, "third": {"600 K": 0.00076, "900 K": 0.023}}, "undoped_carriers_of_each_sign_per_cm3": {"600 K": 9.3e+16, "900 K": 3.5e+18}, "fermi_level_above_the_conduction_band_bottom_eV": {"300 K": [-0.13, -0.07, 0.0, 0.09], "600 K": [-0.32, -0.2, -0.08, 0.06], "900 K": [-0.43, -0.35, -0.18, 0.01]}, "conductivity_mass_in_electron_masses": {"300 K": [1.6, 1.6, 1.7, 2.3], "600 K": [2.5, 2.5, 2.6, 3.1], "900 K": [3.5, 3.5, 3.5, 4.1]}, "seebeck_mass_in_electron_masses": {"300 K": [2.9, 3.0, 3.0, 3.3], "600 K": [3.0, 3.0, 3.0, 2.9], "900 K": [2.8, 2.8, 2.8, 2.7]}, "highest_power_factor_over_relaxation_time_1e10_W_per_m_K2_s": {"300 K": 13, "600 K": 20, "900 K": 22}, "doping_at_that_power_factor_per_cm3": {"300 K": 4e+20, "600 K": 6e+20, "900 K": 9e+20}, "seebeck_coefficient_at_that_power_factor_microvolt_per_K": {"300 K": -150, "600 K": -182, "900 K": -189}, "gap_of_these_bands_eV": 0.89}, "ground_state": {"method": "r²SCAN", "program": "dft", "energy_above_hull_meV_per_atom": 28, "magnetic_order": "none"}, "notes_on_the_results": {"notes": ["The undoped crystal's own electrons and holes change the coefficient by 10 μV/K or more up to 10¹⁸ per cm³ at 600 K and up to 10¹⁹ at 900 K, and the second set's often at heavier doping and lower temperature too. Those values hang on the gap, and on giving electrons and holes the same relaxation time. r²SCAN usually makes a gap too narrow.", "The bands have a gap of 0.89 eV, against a gap of 0.90 eV without spin–orbit coupling.", "Within 0.3 eV of their bottom, the conduction bands have minima at a point near k = (0.22, −0.38, 0.02) (2 valleys), at Γ (one valley, 0.04 eV higher) and at the zone-boundary point k = (0.5, 0, −0.5) (one valley, 0.16 eV higher). Here k is in the reciprocal axes of the conventional cell. Valleys with a barrier of under 15 meV between them count as one.", "The undoped values hang on the gap, and the coefficient above all on the assumption that electrons and holes have the same relaxation time. At 600 K they hold only for a perfect crystal, since a real one's defects can outnumber so few carriers. At 300 K the gap is too wide for the sums to give them.", "The remaining notes are on the crystal's structure and ground state.", "At its size, the gap in r²SCAN is typically 20 to 40% too narrow, by our tests, and can be under half the real one."]}, "run_times": {"this_property": ["r²SCAN+SOC single point with band energies, 3 runs (16 atoms, 96 k-points): from 26 s (bands at 14 k-points) to 2.1 min (bands at 275 k-points) on 16 vCPUs, summing to 3.0 min.", "BoltzTraP2, band interpolation and Boltzmann transport (16 atoms, 15 bands, 352 irreducible k-points): 11 s on 4 vCPUs (AMD EPYC).", "BoltzTraP2, band interpolation and search for valleys (16 atoms, 15 bands, 352 irreducible k-points): 6 s on 4 vCPUs (AMD EPYC).", "Together these used 49 vCPU-minutes."]}}